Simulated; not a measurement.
{"series": "Loss of an alkene from NEt2 in B(NEt2)Z2, in the gas", "what_changes": "the ligand Z, which stays", "about": "These values are gathered from the members' own records, and the series may have further members that aren't given here. A pair of members is compared in the methods that have both. The methods disagree on it if two put it in opposite orders, each by more than any stated margin, and it's otherwise too close to tell if one is within that margin. Signs are counted likewise. A percentage is null where the mean size is within the margin. Agreement between methods doesn't show that they're right.", "quantities": [{"quantity": "the reaction's enthalpy at 298 K, in kJ/mol", "methods_and_checks": ["Single points, in Gaussian bases, on PBE0-D3(BJ) structures, with shared vibrational and spin–orbit terms. CCSD(T) is in a triple-zeta basis, with MP2's correction to quadruple zeta. A member may never have been made. The check that follows covers only the members that are marked as within it. On 16 measured enthalpies of reductive elimination (of H2, CH4, SiH4 or a halogen, mostly from groups 13 and 14), ωB97M-V is off by a mean of 11 kJ/mol (3.7%), and passes the marks that were set beforehand."], "members": [{"member": "BH2(NEt2) (Z = H)", "ωB97M-V": 77.8, "PBE0-D3(BJ)": 90.2, "r²SCAN-D4": 81.5, "ωB97M(2)": 80.8, "CCSD(T)": 76.3}, {"member": "BMe2(NEt2) (Z = Me)", "ωB97M-V": 73.2, "PBE0-D3(BJ)": 84.3, "r²SCAN-D4": 75.8, "ωB97M(2)": 75.7, "CCSD(T)": 71.5}, {"member": "BCl2(NEt2) (Z = Cl)", "ωB97M-V": 78.9, "PBE0-D3(BJ)": 90.3, "r²SCAN-D4": 81.7, "ωB97M(2)": 82.2, "CCSD(T)": 77.7}, {"member": "B(NEt2)3 (Z = NEt2, diethylamido)", "ωB97M-V": 73.1, "PBE0-D3(BJ)": 84.5, "r²SCAN-D4": 76.4, "ωB97M(2)": 75.4, "CCSD(T)": 70.3}], "agreement": {"margin": 4.0, "all methods": {"on_each_member's_sign": {"agree": 4, "disagree": 0}, "on_each_pair's_order": {"agree": 4, "disagree": 0, "too_close_to_tell": 2}}, "PBE0-D3(BJ) against ωB97M-V": {"on_each_member's_sign": {"agree": 4, "disagree": 0}, "on_each_pair's_order": {"agree": 4, "disagree": 0, "too_close_to_tell": 2}, "mean_difference": 11.6, "mean_absolute_difference_as_percent_of_the_mean_size": 15.3, "mean_absolute_difference_in_changes_between_members_as_percent_of_their_mean_size": null}, "r²SCAN-D4 against ωB97M-V": {"on_each_member's_sign": {"agree": 4, "disagree": 0}, "on_each_pair's_order": {"agree": 4, "disagree": 0, "too_close_to_tell": 2}, "mean_difference": 3.1, "mean_absolute_difference_as_percent_of_the_mean_size": 4.1, "mean_absolute_difference_in_changes_between_members_as_percent_of_their_mean_size": null}, "ωB97M(2) against ωB97M-V": {"on_each_member's_sign": {"agree": 4, "disagree": 0}, "on_each_pair's_order": {"agree": 4, "disagree": 0, "too_close_to_tell": 2}, "mean_difference": 2.78, "mean_absolute_difference_as_percent_of_the_mean_size": 3.7, "mean_absolute_difference_in_changes_between_members_as_percent_of_their_mean_size": null}, "CCSD(T) against ωB97M-V": {"on_each_member's_sign": {"agree": 4, "disagree": 0}, "on_each_pair's_order": {"agree": 4, "disagree": 0, "too_close_to_tell": 2}, "mean_difference": -1.8, "mean_absolute_difference_as_percent_of_the_mean_size": 2.4, "mean_absolute_difference_in_changes_between_members_as_percent_of_their_mean_size": null}}}, {"quantity": "the saddle point's enthalpy over the separate reactants at 298 K, in kJ/mol", "methods_and_checks": ["Single points, in Gaussian bases, on PBE0-D3(BJ) structures, with shared vibrational and spin–orbit terms. CCSD(T) is in a triple-zeta basis, with MP2's correction to quadruple zeta. A member may never have been made. The check that follows covers only the members that are marked as within it. A check on 9 measured activation energies (of β-hydride elimination from alkyls of B, Al and Ga, and of the decay of SiH4, Si2H6 and GeH4) missed its marks, as only 5 gave a saddle in PBE0. With ωB97M-V added for such saddles, 9 of the same cases give one, and ωB97M-V is off by a mean of 10 kJ/mol (6.3%), and most on Si2H6, whose saddle lies under its products. Its changes between like molecules are 83% off, and too few are clear for a verdict."], "members": [{"member": "BH2(NEt2) (Z = H)", "ωB97M-V": 361.6, "PBE0-D3(BJ)": 352.7, "r²SCAN-D4": 336.4, "ωB97M(2)": 366.6, "CCSD(T)": 366.6}, {"member": "BMe2(NEt2) (Z = Me)", "ωB97M-V": 341.8, "PBE0-D3(BJ)": 338.9, "r²SCAN-D4": 330.4, "ωB97M(2)": 347.1, "CCSD(T)": 347.1}, {"member": "BCl2(NEt2) (Z = Cl)", "ωB97M-V": 343.4, "PBE0-D3(BJ)": 335.0, "r²SCAN-D4": 317.3, "ωB97M(2)": 347.6, "CCSD(T)": 347.7}, {"member": "B(NEt2)3 (Z = NEt2, diethylamido)", "ωB97M-V": 293.0, "PBE0-D3(BJ)": 290.9, "r²SCAN-D4": 285.9, "ωB97M(2)": 294.6, "CCSD(T)": 293.1}], "agreement": {"margin": 4.0, "all methods": {"on_each_member's_sign": {"agree": 4, "disagree": 0}, "on_each_pair's_order": {"agree": 5, "disagree": 0, "too_close_to_tell": 1}}, "PBE0-D3(BJ) against ωB97M-V": {"on_each_member's_sign": {"agree": 4, "disagree": 0}, "on_each_pair's_order": {"agree": 5, "disagree": 0, "too_close_to_tell": 1}, "mean_difference": -5.58, "mean_absolute_difference_as_percent_of_the_mean_size": 1.7, "mean_absolute_difference_in_changes_between_members_as_percent_of_their_mean_size": 12.5}, "r²SCAN-D4 against ωB97M-V": {"on_each_member's_sign": {"agree": 4, "disagree": 0}, "on_each_pair's_order": {"agree": 5, "disagree": 0, "too_close_to_tell": 1}, "mean_difference": -17.5, "mean_absolute_difference_as_percent_of_the_mean_size": 5.2, "mean_absolute_difference_in_changes_between_members_as_percent_of_their_mean_size": 34.1}, "ωB97M(2) against ωB97M-V": {"on_each_member's_sign": {"agree": 4, "disagree": 0}, "on_each_pair's_order": {"agree": 5, "disagree": 0, "too_close_to_tell": 1}, "mean_difference": 4.03, "mean_absolute_difference_as_percent_of_the_mean_size": 1.2, "mean_absolute_difference_in_changes_between_members_as_percent_of_their_mean_size": 5.7}, "CCSD(T) against ωB97M-V": {"on_each_member's_sign": {"agree": 4, "disagree": 0}, "on_each_pair's_order": {"agree": 5, "disagree": 0, "too_close_to_tell": 1}, "mean_difference": 3.68, "mean_absolute_difference_as_percent_of_the_mean_size": 1.1, "mean_absolute_difference_in_changes_between_members_as_percent_of_their_mean_size": 7.9}}}]}